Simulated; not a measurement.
{"material": "amorphous Sn₆₁Ga₃₂Zn₇ oxide", "nominal_atomic_percent": {"Ga": 11.55, "O": 63.9, "Sn": 22.02, "Zn": 2.53}, "how_its_cells_were_made": "The learned potential PET-MAD-S 1.6 cooled 6 melts of about 101 atoms (starting temperature 3300 to 3800 K) at 72 to 84 K/ps, with its pressure corrected to DFT's, to 45% of their starting temperature, and then to 300 K in a few ps. VASP, in r²SCAN+rVV10 without spin, then relaxed each glass's atoms and volume at 0 K. Springs kept the hot anions from pairing. So fast a quench leaves more disorder than a real glass has, and the composition may really crystallise or unmix.", "cell": "Number 1 of 6. One cell's values scatter about the glass's.", "atoms_in_the_cell": {"Ga": 12, "O": 64, "Sn": 22, "Zn": 2}, "structure": {"method": "A learned potential's quench, last relaxed in r²SCAN+rVV10 by our DFT code.", "cubic_cell_side_angstrom": 10.777, "positions_angstrom": {"Ga": [[3.99, 9.76, 9.19], [8.34, 3.03, 9.88], [4.58, 9.06, 5.98], [9.82, 1.16, 8.03], [2.17, 9.53, 0.61], [10.17, 4.6, 0.47], [2.6, 2.6, 2.26], [7.14, 8.55, 3.73], [4.55, 4.55, 0.71], [10.44, 3.14, 3.59], [3.54, 3.95, 6.14], [6.18, 3.57, 7.51]], "O": [[4.96, 10.48, 4.65], [10.43, 5.97, 7.46], [10.18, 1.86, 5.19], [0.85, 1.2, 7.59], [5.68, 8.65, 2.53], [10.74, 5.09, 4.76], [6.01, 0.43, 1.62], [6.53, 6.21, 8.76], [9.51, 7.93, 0.15], [4.1, 9.7, 0.65], [6.94, 8.24, 0.08], [3.92, 1.51, 3.05], [10.51, 9.72, 3.74], [8.74, 4.9, 9.71], [10.05, 2.84, 10.7], [4.89, 7.08, 6.86], [7.41, 4.47, 6.46], [1.78, 1.62, 0.99], [4.53, 8.01, 9.54], [8.4, 0.52, 6.92], [7.52, 2.33, 0.7], [0.82, 5.5, 10.62], [10.33, 9.82, 6.58], [8.84, 5.63, 1.36], [2.08, 7.74, 0.24], [8.73, 4.14, 3.64], [9.72, 1.67, 2.5], [8.65, 7.68, 3.12], [5.97, 7.98, 5.0], [7.82, 10.36, 3.95], [4.53, 2.77, 0.56], [3.61, 5.59, 10.33], [9.11, 2.81, 8.17], [6.6, 2.79, 9.11], [4.52, 4.33, 7.67], [1.79, 10.59, 5.54], [0.45, 10.0, 1.04], [8.39, 8.36, 8.42], [0.53, 8.46, 8.44], [3.74, 6.91, 2.23], [2.51, 9.68, 2.65], [0.75, 7.67, 5.61], [0.2, 4.45, 2.22], [7.31, 0.23, 9.64], [4.9, 0.59, 9.06], [3.43, 9.57, 7.38], [6.83, 2.18, 3.83], [8.36, 7.43, 5.95], [9.96, 0.24, 9.66], [3.07, 4.4, 1.95], [6.19, 5.75, 3.6], [3.41, 2.03, 5.99], [3.11, 5.5, 5.09], [5.05, 3.71, 4.95], [8.69, 10.31, 1.29], [2.25, 10.24, 9.59], [6.01, 1.89, 6.59], [6.07, 9.46, 7.16], [5.93, 5.86, 0.76], [1.46, 2.59, 3.79], [1.66, 3.79, 6.52], [3.37, 8.23, 4.78], [2.35, 6.3, 7.84], [0.54, 7.24, 2.6]], "Sn": [[1.28, 5.76, 6.15], [5.0, 1.69, 4.79], [9.96, 8.76, 1.97], [1.49, 10.04, 7.66], [4.24, 6.2, 8.54], [4.51, 6.66, 4.16], [9.94, 7.9, 7.07], [6.59, 0.46, 7.8], [1.44, 1.88, 5.7], [1.99, 6.08, 1.38], [6.96, 4.16, 4.48], [7.77, 1.1, 2.35], [5.82, 1.51, 10.64], [9.39, 0.02, 5.13], [7.71, 6.39, 10.6], [4.43, 10.32, 2.63], [9.76, 5.89, 3.2], [10.69, 1.13, 0.7], [1.57, 9.01, 4.3], [6.83, 7.53, 7.22], [5.02, 7.77, 0.76], [8.52, 9.5, 10.13]], "Zn": [[1.24, 6.91, 9.36], [9.14, 4.6, 7.51]]}}, "density": {"method": "The volume that VASP's r²SCAN+rVV10 gave after the learned potential's quench.", "known_error": "It was 4% from the measured density (root mean square) in 45 oxide glasses and dense films.", "g_per_cm3": 6.11}, "thermal_conductivity": {"method": "Calculated by the harmonic theory of Allen and Feldman, in r²SCAN+rVV10 without spin, by our plane-wave PAW DFT code. That relaxed the cell's atoms again at its volume, to 0.003 eV/Å, and found its force constants by perturbation theory, at 500 eV and Γ. They were interpolated to 4×4×4 wavevectors, with the long-ranged forces of the Born charges. A mode's diffusivity sums its couplings to the others by the heat flux, and we gave that sum's delta function a Gaussian's standard deviation of 1.1 meV, which is four spacings of the lower half of the modes. The modes have Bose–Einstein statistics, and the structure is frozen at every temperature. Anharmonicity, the long free paths of sound waves, any electrons' heat and a film's interfaces are left out.", "known_error": "It usually reads low, and it failed its check on films. For about 55 bulk oxide glasses at room temperature, it gave a median 0.8 of the measured value, and 0.65 to 1.1 for eight in ten. About a quarter of those were measured as diffusivities, which we multiplied by our own heat capacities. For 19 oxide and nitride films the median was 0.8 too, but that range was 0.5 to 1.6, and it predicted the changes between one laboratory's films no better than assuming none. In–Zn and In–Ga–Zn oxides read 0.45 to 0.75, and no oxide of Hf or Zr could be checked. Other temperatures are nearly unchecked, and the cold values can be much lower still, as Si₃N₄'s was at 100 K.", "at_300_k_w_per_m_k": 0.835, "along_x_y_and_z_at_300_k_w_per_m_k": [0.895, 0.801, 0.81], "by_temperature_w_per_m_k": {"100 K": 0.451, "150 K": 0.603, "200 K": 0.708, "250 K": 0.783, "300 K": 0.835, "400 K": 0.901, "500 K": 0.937, "600 K": 0.958}}, "dielectric_response": {"method": "Perturbation theory in r²SCAN+rVV10 by our DFT code, on a shifted 2×2×2 mesh, with the ions' part from the harmonic modes at Γ. One soft mode can dominate that part in a cell.", "known_error": "These weren't themselves checked against measurements. In 356 oxide cells both constants were a median 2% above those of a method in VASP, whose static constant erred by about 25% against measured oxides. That one was 1.6 to 1.8 times too high for five of nine films with much La or Zr, and only 0.4 to 0.6 of the four highest measured constants, those of Nb₂O₅, SrTa₂O₆, LaLuO₃ and a bismuth borate.", "electronic_dielectric_constant": 4.03, "static_dielectric_constant": 13.3, "mean_born_charges_e": {"Ga": 3.09, "O": -2.05, "Sn": 4.06, "Zn": 2.27}}, "run_times": ["r²SCAN+rVV10 relaxation, perturbation theory with a field and Allen–Feldman sums in our DFT code (100 atoms): 640 s on 16 vCPUs (AMD EPYC)."]}